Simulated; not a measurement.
{"formula": "Ca3Ge2Si2", "space_group": "Immm", "property": "orbital make-up of the electronic states", "method": {"name": "r²SCAN, with Löwdin's projections of the states", "program": "our DFT code", "known_error": "In our tests on 61 crystals, our DFT code and VASP agreed within 0.05 eV on a centre and 1 point on a share nine times in ten, but another choice of orbitals often changes a share by 10 to 60% of itself, and typically moves a centre by 0.1 eV, or by 0.3 for an early metal's d and 0.7 for a metal's p."}, "notes": ["Our DFT code projects the states on free atoms' orbitals, made orthogonal by Löwdin's method, and our own script averages over energy, so counts and shares are approximate.", "A shell's centre is the mean energy of the middle 80% of its filled states, over all its element's atoms, and its marks are the means around their 10% and 90% points. Its count includes its share of the bonds, so a formally empty shell has one too.", "Energies are from the Fermi level, and states are counted down to −17 eV. A shell may have gaps between its marks, so its centre is a mean and needn't be a level. Weight in a distant band can pull a mark far out, and the centre too.", "Densities of states are of both spins, and are converged to about 5%, except beside narrow peaks and in dips. Those at the Fermi level are averaged over about 0.1 eV, so beside a steep edge they take in its tail.", "The rest of the states lies in shells that aren't named, such as most elements' outer s, or in no orbital, as between the atoms. Most metals' empty p shells aren't projected on, so their neighbours' counts and shares take in part of that weight.", "The empty d shell of Ca is projected on for the shares, and not for the counts.", "The d shell of Ca is wide enough to take in part of the neighbours' states, so its weight at the Fermi level can be too high."], "values": {"filled_shells": {"Ge 4s": {"electrons_per_atom": 1.5, "centre_eV": -8.99, "lower_mark_eV": -11.2, "upper_mark_eV": -4.2}, "Ge 4p": {"electrons_per_atom": 3.6, "centre_eV": -3.03, "lower_mark_eV": -6.3, "upper_mark_eV": -1.1}, "Si 3p": {"electrons_per_atom": 3.3, "centre_eV": -3.8, "lower_mark_eV": -8.8, "upper_mark_eV": -1.1}}, "states_at_the_fermi_level_per_eV_per_atom": 0.47, "mean_states_per_eV_per_atom_in_ranges_from_the_fermi_level": {"−1.5 to 0 eV": 0.28, "−0.3 to 0 eV": 0.44, "0 to 0.3 eV": 0.5, "0 to 1.5 eV": 0.47}, "shares_at_the_fermi_level_percent": {"Ca 3d": 46, "Si 3p": 22, "Ge 4p": 15, "Ge 4s": 2, "the rest": 15}, "states_at_the_fermi_level_per_eV_per_atom_of_its_element": {"Ca 3d": 0.5, "Ge 4s": 0.034, "Ge 4p": 0.25, "Si 3p": 0.35}}, "structure": {"cell": {"a": 3.937, "b": 4.513, "c": 18.009}, "sites": [["Ca", "2a", 0, 0, 0], ["Ca", "4j", 0.5, 0, 0.1826], ["Ge", "4j", 0.5, 0, 0.3533], ["Si", "4i", 0, 0, 0.4343]], "relaxed_in": "r²SCAN", "starting_structure": "a calculated one from the Open Quantum Materials Database"}, "ground_state": {"method": "r²SCAN", "program": "our DFT code", "energy_above_hull_meV_per_atom": 46, "magnetic_order": "none"}, "notes_on_the_results": {"notes": ["Within 1.5 eV of the Fermi level the density of states, per eV and atom and averaged over about 0.1 eV, is highest (0.64) at +0.45 eV. Within 1.5 eV of the Fermi level it is lowest (0.19) at −0.80 eV.", "The remaining notes are on the crystal's structure and ground state.", "Another structure of this formula, one from Alexandria in space group C2/m, lies 6 meV per atom below the crystal."]}, "run_times": {"this_property": ["Our DFT code, r²SCAN single point with density of states, 2 runs (7 atoms, 9×9×9 k-mesh, 17×17×17 k-mesh for the density of states): 20 to 21 s each on 16 vCPUs (AMD EPYC).", "Of these, the runs added for the analysis of the shells (methods run: r²SCAN) used 5.3 vCPU-minutes.", "Of these, the runs added for the analysis of the Fermi level (methods run: r²SCAN) used 5.6 vCPU-minutes.", "A calculation may also rest on runs that weren't added for it."]}}